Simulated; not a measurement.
{"formula": "GaSe", "space_group": "P6_3/mmc", "property": "Seebeck coefficient against doping and temperature", "of": {"carriers": "electrons"}, "method": {"name": "Boltzmann equation at a constant relaxation time, on HSE06's bands with spin–orbit coupling", "program": "The DFT code and BoltzTraP2 26.3.1", "known_error": "In our only tests with gaps over 1 eV in r²SCAN, on three oxides and TiCoSb, whose gaps reach 2.2 eV, it fell short of all 14 measured coefficients, typically by a third. Our tests had bands that were fitted to HSE06's levels at fewer k-points. Our checks add no k-points between the lines that a note describes, so a value can occasionally be off by several times what they show, above all where many bands cross near an edge, as in a supercell."}, "notes": ["Each mass is that of one parabolic band with as many electrons and the same conductivity or Seebeck coefficient.", "The values without an axis are for grains of all orientations side by side.", "While one sign of carrier conducts, the coefficient depends on how the relaxation time changes with energy, and not on its length. The second set of values has scattering in proportion to the density of states, which in doped crystals missed measurements by more, nearly always falling short, and sometimes had the wrong sign.", "The highest power factor is sought among the dopings of 10¹⁷ to 10²¹ per cm³ that give the coefficient the carriers' own sign, and leave the Fermi level within 0.5 eV of the gap.", "Doping only moves the Fermi level in the static crystal's bands, which is crude at 10²¹ per cm³. Phonon drag and polarons are left out, and whether the crystal can be so doped or so heated isn't calculated.", "The remaining notes are on the crystal's structure and ground state.", "The gap in r²SCAN+rVV10 is typically 20 to 30% too narrow, by our tests."], "values": {"net_doping_per_cm3": [1e+18, 1e+19, 1e+20, 1e+21], "seebeck_coefficient_microvolt_per_K": {"300 K": [-513, -334, -177, -49], "600 K": [-644, -447, -256, -92], "900 K": [-699, -501, -306, -128]}, "seebeck_coefficient_with_scattering_by_density_of_states_microvolt_per_K": {"300 K": [-299, -118, -30, -24], "600 K": [-467, -273, -120, -51], "900 K": [-562, -366, -189, -74]}, "seebeck_coefficient_by_axis_microvolt_per_K": {"a": {"300 K": [-513, -333, -175, -52], "600 K": [-645, -448, -258, -98], "900 K": [-704, -506, -310, -134]}, "c": {"300 K": [-513, -336, -181, -40], "600 K": [-642, -444, -252, -74], "900 K": [-687, -489, -292, -106]}}, "conductivity_over_relaxation_time_1e18_per_ohm_m_s": {"300 K": [0.085, 0.81, 7.3, 70], "600 K": [0.073, 0.73, 7.1, 67], "900 K": [0.069, 0.69, 6.8, 63]}, "conductivity_over_relaxation_time_by_axis_1e18_per_ohm_m_s": {"a": {"300 K": [0.093, 0.88, 7.9, 76], "600 K": [0.079, 0.79, 7.8, 74], "900 K": [0.076, 0.76, 7.5, 72]}, "c": {"300 K": [0.07, 0.66, 6.0, 58], "600 K": [0.06, 0.6, 5.9, 52], "900 K": [0.055, 0.55, 5.4, 46]}}, "undoped_seebeck_coefficient_microvolt_per_K": {"900 K": -133}, "undoped_seebeck_coefficient_with_scattering_by_density_of_states_microvolt_per_K": {"900 K": 308}, "undoped_seebeck_coefficient_by_axis_microvolt_per_K": {"a": {"900 K": -791}, "c": {"900 K": 505}}, "undoped_conductivity_over_relaxation_time_1e18_per_ohm_m_s": {"900 K": 8.5e-05}, "undoped_conductivity_over_relaxation_time_by_axis_1e18_per_ohm_m_s": {"a": {"900 K": 6.3e-05}, "c": {"900 K": 0.00013}}, "undoped_carriers_of_each_sign_per_cm3": {"900 K": 650000000000000.0}, "fermi_level_above_the_conduction_band_bottom_eV": {"300 K": [-0.05, 0.01, 0.08, 0.26], "600 K": [-0.21, -0.09, 0.04, 0.25], "900 K": [-0.39, -0.21, -0.02, 0.23]}, "conductivity_mass_in_electron_masses": {"300 K": [0.33, 0.35, 0.39, 0.4], "600 K": [0.39, 0.39, 0.39, 0.42], "900 K": [0.41, 0.41, 0.41, 0.45]}, "seebeck_mass_in_electron_masses": {"300 K": [1.2, 1.3, 1.7, 1.6], "600 K": [1.6, 1.6, 1.7, 1.6], "900 K": [1.6, 1.6, 1.6, 1.6]}, "highest_power_factor_over_relaxation_time_1e10_W_per_m_K2_s": {"300 K": 24, "600 K": 64, "900 K": 110}, "doping_at_that_power_factor_per_cm3": {"300 K": 2e+20, "600 K": 4e+20, "900 K": 7e+20}, "seebeck_coefficient_at_that_power_factor_microvolt_per_K": {"300 K": -133, "600 K": -143, "900 K": -151}, "gap_of_these_bands_eV": 1.86}, "structure": {"cell": {"a": 3.754, "c": 16.115}, "sites": [["Ga", "4f", "1/3", "2/3", 0.1745], ["Se", "4f", "1/3", "2/3", 0.6027]], "relaxed_in": "r²SCAN+rVV10", "starting_structure": "a measured one from the Crystallography Open Database"}, "ground_state": {"method": "r²SCAN+rVV10", "program": "dft", "energy_above_hull_meV_per_atom": 0, "magnetic_order": "none"}, "notes_on_the_results": {"notes": ["HSE06's levels were calculated at every k-point. A rough fit to them, from r²SCAN's bands, served only to choose the first of those k-points.", "The bands have a gap of 1.86 eV, against a gap of 1.47 eV in r²SCAN with spin–orbit coupling.", "The sums count the calculated bands' states within 1.2 eV of the band edges, with BoltzTraP2's limit on the Fermi function's argument (fd._FD_XMAX) set to 60. For the second set, our script finds the mean squared velocity at each energy in bins of 0.005 meV, on up to eight randomly shifted k-meshes.", "BoltzTraP2 interpolated the bands from 237 k-points that symmetry leaves distinct, and misses further points near the edges by about 1 meV. The crystal's lattice planes lie up to 16.1 Å apart, so each k-point near a band edge was put on a line of 12 across the zone, at right angles to those planes. As a check, the sums were repeated with lines of half as many, and with a Fourier series that is smoother from one line to the next, each time with other random shifts. That changes the given tables of Seebeck coefficients and conductivities by 4% or less, with a coefficient's size taken as at least 86 μV/K and at most 500.", "The undoped values hang on the gap, and the coefficient above all on the assumption that electrons and holes have the same relaxation time. At 900 K the two sets disagree even in its sign, so the bands alone don't settle it. At 900 K they hold only for a perfect crystal, since a real one's defects can outnumber so few carriers. At 300 and 600 K so few carriers cross the gap that they aren't given."]}, "run_times": {"this_property": ["r²SCAN single point, 2 runs (8 atoms): 7 s (72 k-points) and 7 s (300 k-points) on 4 vCPUs (AMD EPYC).", "r²SCAN single point with band energies, 2 runs (8 atoms, 72 k-points): 6 s (bands at 8 k-points) and 11 s (bands at 56 k-points) on 4 vCPUs (AMD EPYC).", "r²SCAN+SOC single point with band energies, 3 runs (8 atoms, 72 k-points): from 10 s (bands at 28 k-points) to 19 s (bands at 33 k-points) on 16 vCPUs (AMD EPYC), summing to 45 s.", "r²SCAN+SOC single point with band energies, 2 runs (8 atoms, 72 k-points): 18 s (bands at 12 k-points) and 21 s (bands at 5 k-points) on 4 vCPUs (AMD EPYC).", "Gaussian-process model of a hybrid's correction to the bands, 4 runs: 1 s each on 4 vCPUs (AMD EPYC), summing to 4 s.", "HSE06+SOC single point with band energies, 8 runs (8 atoms, 25 k-points, light settings): from 71 s (bands at 3 k-points) to 11 min (bands at 66 k-points) on 16 vCPUs, summing to 35 min.", "BoltzTraP2, band interpolation and Boltzmann transport, 3 runs (8 atoms, 7 bands): from 17 s (237 irreducible k-points) to 22 s (183 irreducible k-points) on 4 vCPUs (AMD EPYC), summing to 61 s.", "Together these used 9.6 vCPU-hours."]}}